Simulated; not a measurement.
{"formula": "C12H13N7O3", "space_group": "P-1", "property": "effective masses", "method": {"name": "r²SCAN+rVV10 without spin–orbit coupling or phonons, as the bare bands' conductivity masses, averaged over each edge's carriers at 300 K", "program": "The DFT code and BoltzTraP2 26.3.1"}, "notes": ["A carrier's mass is the harmonic mean over directions.", "The distance to the next band is the least at one k-point, among the states within 0.1 eV of the edge.", "A density-of-states mass gives the effective density of states at 300 K, and can lie under the conductivity mass where a band isn't parabolic.", "Coordinates of k are in the reciprocal axes of the conventional cell.", "The remaining notes are on the crystal's structure and ground state.", "In a crystal of molecules, the gap in r²SCAN+rVV10 was typically 35 to 45% narrower than by G₀W₀ in our tests."], "values": {"electron_mass_mₑ": 11, "electron_masses_by_direction_mₑ": {"at 8° from [011]": 5.9, "at 23° from [01−1]": 12, "at 6° from the normal to the bc plane": 32}, "electron_density_of_states_mass_mₑ": 8.5, "effective_density_of_conduction_states_at_300_K_per_cm3": 6.2e+20, "conduction_bottom_at": "zone-boundary point k = (0.5, 0.5, 0)", "distance_to_the_next_conduction_band_eV": 0.01, "hole_mass_mₑ": 7.4, "hole_masses_by_direction_mₑ": {"at 8° from [111]": 3.9, "at 16° from [11−1]": 11, "at 18° from the normal to the bc plane": 17}, "hole_density_of_states_mass_mₑ": 6.3, "effective_density_of_valence_states_at_300_K_per_cm3": 3.9e+20, "valence_top_at": "zone-boundary point k = (0.5, 0.5, 0.5)", "distance_to_the_next_valence_band_eV": 0.02}, "structure": {"cell": {"a": 7.256, "b": 7.526, "c": 12.583, "alpha": 85.77, "beta": 74.82, "gamma": 70.53}, "sites": [["C", "2i", 0.0286, 0.1042, 0.1366], ["C", "2i", 0.0372, 0.6468, 0.725], ["C", "2i", 0.0462, 0.1638, 0.2433], ["C", "2i", 0.0687, 0.2818, 0.4317], ["C", "2i", 0.152, 0.0921, 0.4004], ["C", "2i", 0.2675, 0.1335, 0.6742], ["C", "2i", 0.3029, 0.4567, 0.0658], ["C", "2i", 0.4264, 0.5448, 0.3651], ["C", "2i", 0.4289, 0.3767, 0.2029], ["C", "2i", 0.4165, 0.9665, 0.8231], ["C", "2i", 0.4213, 0.7954, 0.6589], ["C", "2i", 0.4784, 0.2134, 0.1428], ["H", "2i", 0.0788, 0.3295, 0.5088], ["H", "2i", 0.1129, 0.5442, 0.7781], ["H", "2i", 0.1048, 0.8734, 0.0389], ["H", "2i", 0.1271, 0.1274, 0.6611], ["H", "2i", 0.1938, 0.8298, 0.1581], ["H", "2i", 0.2288, -0.0122, 0.4526], ["H", "2i", 0.2244, 0.5382, 0.007], ["H", "2i", 0.2346, 0.2458, 0.7324], ["H", "2i", 0.3103, 0.5429, 0.44], ["H", "2i", 0.3647, 0.1561, 0.5959], ["H", "2i", 0.3703, 0.6659, 0.3157], ["H", "2i", 0.4002, 0.1892, -0.01], ["H", "2i", 0.4425, 0.4487, 0.6108], ["O", "2i", 0.0707, 0.7774, 0.9189], ["O", "2i", 0.3689, 0.1189, 0.871], ["O", "2i", 0.3816, 0.8043, 0.5693], ["N", "2i", 0.0264, 0.5869, 0.6306], ["N", "2i", 0.1221, 0.924, 0.108], ["N", "2i", 0.1408, 0.0326, 0.3059], ["N", "2i", 0.3204, 0.5283, 0.1554], ["N", "2i", 0.37, 0.9575, 0.7224], ["N", "2i", 0.3946, 0.2695, 0.0547], ["N", "2i", 0.4826, 0.3744, 0.2993]], "relaxed_in": "r²SCAN+rVV10", "starting_structure": "a measured one from the Crystallography Open Database"}, "ground_state": {"method": "r²SCAN+rVV10", "program": "dft", "energy_above_hull_meV_per_atom": 174, "magnetic_order": "none"}, "notes_on_the_results": {"notes": ["The remaining notes are on the crystal's structure and ground state.", "Its volume ends 6% smaller than in the measured structure from which it began. The calculation leaves out thermal and zero-point expansion."], "on_the_method": {"known_error": "We have no test on crystals of molecules or on bands as narrow as its electrons' and holes', whose masses depend strongly on the functional, and whose real carriers often hop as small polarons."}}, "run_times": {"this_property": ["r²SCAN+rVV10 single point with band energies, 4 runs (70 atoms, 18 k-points): from 49 s (bands at 56 k-points) to 84 s (bands at 320 k-points) on 16 vCPUs (Intel Xeon), summing to 4.6 min.", "BoltzTraP2, band interpolation and Boltzmann transport (70 atoms, 5 bands, 323 irreducible k-points): 2 s on 4 vCPUs (AMD EPYC).", "Together these used 73 vCPU-minutes."]}}